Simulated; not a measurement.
{"formula": "MnRh5Pt2", "space_group": "I4/mmm", "property": "orbital make-up of the electronic states", "method": {"name": "r²SCAN, with Löwdin's projections of the states", "program": "our DFT code", "known_error": "In our tests on 61 crystals, our DFT code and VASP agreed within 0.05 eV on a centre and 1 point on a share nine times in ten, but another choice of orbitals often changes a share by 10 to 60% of itself, and typically moves a centre by 0.1 eV, or by 0.3 for an early metal's d and 0.7 for a metal's p."}, "notes": ["Our DFT code projects the states on free atoms' orbitals, made orthogonal by Löwdin's method, and our own script averages over energy, so counts and shares are approximate.", "A shell's centre is the mean energy of the middle 80% of its filled states, over all its element's atoms, and its marks are the means around their 10% and 90% points. Its count includes its share of the bonds, so a formally empty shell has one too.", "Energies are from the Fermi level, and states are counted down to −12 eV. A shell may have gaps between its marks, so its centre is a mean and needn't be a level. Weight in a distant band can pull a mark far out, and the centre too.", "Densities of states are of both spins, and are converged to about 5%, except beside narrow peaks and in dips. Those at the Fermi level are averaged over about 0.1 eV, so beside a steep edge they take in its tail.", "The rest of the states lies in shells that aren't named, such as most elements' outer s, or in no orbital, as between the atoms. Most metals' empty p shells aren't projected on, so their neighbours' counts and shares take in part of that weight.", "These states are calculated without spin–orbit coupling, which would split Pt 5d.", "The remaining notes are on the crystal's structure and ground state.", "r²SCAN can give a metal moments that are too large, or that the real one lacks, and can choose the wrong order."], "caution": "The crystal's structure or ground state is in some doubt; see the notes after the results.", "values": {"filled_shells": {"Mn 3d": {"electrons_per_atom": 5.5, "centre_eV": -2.79, "lower_mark_eV": -4.8, "upper_mark_eV": -0.7}, "Rh 4d": {"electrons_per_atom": 8.2, "centre_eV": -2.81, "lower_mark_eV": -5.3, "upper_mark_eV": -0.6}, "Pt 5d": {"electrons_per_atom": 8.9, "centre_eV": -3.74, "lower_mark_eV": -6.0, "upper_mark_eV": -0.9}}, "states_at_the_fermi_level_per_eV_per_atom": 1.21, "mean_states_per_eV_per_atom_in_ranges_from_the_fermi_level": {"−1.5 to 0 eV": 1.36, "−0.3 to 0 eV": 1.33, "0 to 0.3 eV": 1.15, "0 to 1.5 eV": 0.76}, "shares_at_the_fermi_level_percent": {"Rh 4d": 67, "Pt 5d": 21, "Mn 3d": 6, "the rest": 6}, "states_at_the_fermi_level_per_eV_per_atom_of_its_element": {"Mn 3d": 0.58, "Rh 4d": 1.29, "Pt 5d": 1.01}}, "structure": {"cell": {"a": 3.831, "c": 15.361}, "sites": [["Mn", "2a", 0, 0, 0], ["Rh", "2b", 0, 0, 0.5], ["Rh", "8g", 0, 0.5, 0.1208], ["Pt", "4e", 0, 0, 0.2511]], "relaxed_in": "r²SCAN", "starting_structure": "a calculated one from the Alexandria database"}, "ground_state": {"method": "r²SCAN", "program": "our DFT code", "energy_above_hull_meV_per_atom": 91, "magnetic_order": "antiferromagnetic", "kind_of_order_is_decided_in_this_method": false}, "notes_on_the_results": {"notes": ["Within 1.5 eV of the Fermi level the density of states, per eV and atom and averaged over about 0.1 eV, is highest (1.54) at −1.15 eV. Within 1.5 eV of the Fermi level it is lowest (0.23) at +1.30 eV.", "The remaining notes are on the crystal's structure and ground state.", "The magnetic order is undecided, since the lowest states are too close to rank with confidence."]}, "run_times": {"this_property": ["Our DFT code, r²SCAN single point with density of states (16 atoms, 500 k-points, 2,916-point k-mesh for the density of states, spin-polarised): 2.7 min on 16 vCPUs (AMD EPYC)."]}}